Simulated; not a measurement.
{"formula": "WFe4Ir", "space_group": "F-43m", "property": "relaxed structure and formation energy", "method": {"name": "r²SCAN", "program": "dft", "known_error": "On magnetic metals in our tests, it missed measured formation enthalpies by 0.08 eV per atom and volumes by 2% on average. Its competing phases and elements may have used any of our builds. Put on one zero, their energies agreed within 0.13 meV per atom in nine of ten, but about one magnetic run in fifty ended in another state."}, "notes": ["A learned potential took the relaxation's first steps, and DFT finished it. No distortion of lower symmetry was looked for, except any that an order of spins or orbitals brings, so the crystal may be unstable against one.", "The values with spin–orbit coupling rest on a further run, with no atom moved and the spins started along c. All the others leave it out.", "The hull is built from a list of measured and predicted phases of these elements, in the same method. Most of those were relaxed by a learned potential and then loosely by DFT, which in a few left the potential's cell as it was.", "In our tests the cohesive energies of 22 transition metals missed by 0.4 eV per atom on average, and a compound carries its elements' errors in proportion.", "The states at the Fermi level are averaged over about 0.1 eV.", "The formation energy is relative to bcc W, ferromagnetic bcc Fe and fcc Ir.", "Our list of phases has no other structure of this formula, so none was compared.", "r²SCAN puts the magnetic metals Cr, Fe and Co too low in energy beside many of their compounds, so one that has been made can seem unstable, most of all where that element is among its competing phases. In our tests, the formation energies of CoSb, Co₂P, Zr₂Co, HfCo₂, FeGe, FeSi and Cr₃Si lay about 0.1 to 0.2 eV per atom above measured ones, but those of Pt's alloys with Cr or Fe (CrPt₃, FePt, FePt₃ and Fe₃Pt) lay about as far below.", "The magnetic orders were compared without spin–orbit coupling, which is strong on W, and can change which is lowest.", "r²SCAN can give a metal moments that are too large, or that the real one lacks, and can choose the wrong order."], "values": {"formation_energy_eV_per_atom": 0.032, "energy_above_hull_meV_per_atom": 149, "cohesive_energy_eV_per_atom": 5.59, "band_gap_eV": 0.0, "states_at_fermi_level_per_eV_per_atom": 0.64, "unenhanced_sommerfeld_coefficient_mJ_per_K2_per_mol_of_atoms": 1.51, "density_g_per_cm3": 13.32, "volume_Å3_per_atom": 12.45, "magnetic_order": "ferrimagnetic", "kind_of_order_is_decided_in_this_method": true, "net_moment_μB_per_formula_unit": 9.11, "formation_energy_with_spin_orbit_eV_per_atom": 0.033, "band_gap_with_spin_orbit_eV": 0.0, "states_at_fermi_level_with_spin_orbit_per_eV_per_atom": 0.64, "dimensions_of_bonding": 3, "is_polar": false, "nearest_neighbours_Å": {"Fe–Fe": 2.35, "Fe–Ir": 2.77, "W–Fe": 2.77}, "neighbours": {"W": "12 Fe at 2.77 Å and 4 Ir at 2.90 Å", "Fe": "6 Fe (3 at 2.35 and 3 at 2.37 Å), 3 W at 2.77 Å and 3 Ir at 2.77 Å [icosahedron]", "Ir": "12 Fe at 2.77 Å and 4 W at 2.90 Å"}, "lowest_mixture_of_other_formulas": [{"formula": "Fe13Ir3", "space_group": "P4/mmm", "share_of_atoms": 0.821, "formation_energy_eV_per_atom": -0.133, "structure_is_by_analogy": true}, {"formula": "W", "share_of_atoms": 0.154}, {"formula": "WIr", "space_group": "Pmma", "share_of_atoms": 0.026, "formation_energy_eV_per_atom": -0.301, "structure_is_from": "the Materials Project"}], "energy_above_that_mixture_meV_per_atom": 149}, "structure": {"cell": {"a": 6.686}, "sites": [["W", "4a", 0, 0, 0], ["Fe", "16e", 0.6256, 0.6256, 0.6256], ["Ir", "4c", 0.25, 0.25, 0.25]], "relaxed_in": "r²SCAN", "before_relaxation": {"source": "a calculated one from the Alexandria database", "space_group": "F-43m", "cell": {"a": 6.639}, "sites": [["W", "4a", 0, 0, 0], ["Fe", "16e", 0.6246, 0.6246, 0.6246], ["Ir", "4c", 0.25, 0.25, 0.25]]}}, "run_times": {"relaxation_and_ground_state": ["The learned potential PET-OMat, first guess at the structure, which DFT may not use (6 atoms): 11 s on 4 vCPUs (Intel Xeon).", "r²SCAN single point (6 atoms, 5×5×5 k-mesh, spin-polarised): 10 s on 4 vCPUs (AMD EPYC).", "r²SCAN relaxation (6 atoms, 8×8×8 k-mesh, spin-polarised, 6 steps): 16 s on 4 vCPUs (AMD EPYC).", "r²SCAN relaxation, 2 runs (spin-polarised): 18 s (12 atoms, 256 k-points, 8 steps) and 37 s (6 atoms, 8×8×8 k-mesh, 16 steps) on 16 vCPUs (AMD EPYC).", "r²SCAN single point, 8 runs: from 4 s (6 atoms, 9×9×9 k-mesh, light settings) to 37 s (12 atoms, 432 k-points, spin-polarised, light settings) on 4 vCPUs (AMD EPYC), summing to 2.2 min.", "r²SCAN single point, 4 runs (12 atoms, spin-polarised): from 11 s (432 k-points, light settings) to 21 s (784 k-points) on 16 vCPUs (AMD EPYC), summing to 59 s.", "r²SCAN single point with band energies (6 atoms, 11×11×11 k-mesh, bands at 108 k-points, spin-polarised): 25 s on 4 vCPUs (AMD EPYC).", "r²SCAN single point with density of states (6 atoms, 6×6×6 k-mesh, 12×12×12 k-mesh for the density of states, spin-polarised): 13 s on 4 vCPUs (AMD EPYC).", "r²SCAN+SOC single point with density of states (6 atoms, 6×6×6 k-mesh, 12×12×12 k-mesh for the density of states): 18 s on 16 vCPUs (AMD EPYC).", "Together these used 49 vCPU-minutes."]}}